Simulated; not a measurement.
{"formula": "InSn4Te5", "space_group": "Immm", "property": "Mössbauer parameters", "of": {"nucleus": "119Sn"}, "method": {"name": "r²SCAN+rVV10", "program": "dft", "known_error": "In our tests its isomer shifts missed 27 measured ones by 0.12 mm/s on average, and its splittings were typically a quarter off, and too large for tin(II)."}, "notes": ["The parameters are for atoms at rest. Velocities are for the γ ray of 23.87 keV. The splitting has the sign of eQVzz, for the excited level's tabulated quadrupole moment Q of −132 mb (Stone, IAEA, INDC(NDS)-0833, 2021). A site's number counts its element's sites in the structure's order.", "The isomer shift is against CaSnO₃ or SnO₂, from the density at the nucleus by a straight line that is fitted to the measured shifts of 27 sites. How well it ranks similar crystals hasn't been tested.", "Spin–orbit coupling is left out, which can move the gradients at and beside In, Sn and Te. In our tests it moved some heavy elements' by next to nothing, and Bi's in Bi₂Se₃ by over half."], "structure": {"cell": {"a": 4.443, "b": 6.28, "c": 22.412}, "sites": [["In", "2a", 0, 0, 0], ["Sn", "4i", 0, 0, 0.1986], ["Sn", "4i", 0, 0, 0.3996], ["Te", "2d", 0.5, 0, 0.5], ["Te", "4j", 0.5, 0, 0.0993], ["Te", "4j", 0.5, 0, 0.2996]], "relaxed_in": "r²SCAN+rVV10", "starting_structure": "a calculated one from the Alexandria database"}, "values": {"sites": {"Sn1": {"isomer_shift_mm_per_s": 3.44, "quadrupole_splitting_mm_per_s": 0.02, "Vzz_1e21_V_per_m2": -0.26, "asymmetry": 0.43, "Vzz_axis": "along c"}, "Sn2": {"isomer_shift_mm_per_s": 3.43, "quadrupole_splitting_mm_per_s": 0.02}}, "mean_isomer_shift_mm_per_s": 3.44}, "ground_state": {"method": "r²SCAN+rVV10", "program": "dft", "energy_above_hull_meV_per_atom": 17, "magnetic_order": "none"}, "notes_on_the_results": {"notes": ["At Sn2, a coarser mesh of k-points changes the quadrupole splitting by 0.01 mm/s.", "So its gradient, in 10²¹ V/m², isn't given as a value: Vzz = −0.28 along b (towards a neighbouring Te) and η = 0.52.", "By Löwdin's projections, Sn1's valence shell holds 1.87 s and 1.99 p electrons, of which the p orbital along the axis of Vzz holds 0.66 electrons, and the two across it 0.66 each on average; Sn2's valence shell holds 1.86 s and 1.98 p electrons, of which the p orbital along the axis of Vzz holds 0.66 electrons, and the two across it 0.66 each on average. These counts move charge from anions to cations, so they compare only between sites with like neighbours, and to about 0.03 electron. In our tests an imbalance of under 0.2 electron followed the gradient poorly. In a few test crystals an s electron was worth about +3.6 mm/s of shift, and a p electron −0.4."]}, "run_times": {"this_property": ["r²SCAN+rVV10 single point with electric field gradients, 2 runs (10 atoms): 16 s (560 k-points) and 29 s (1,280 k-points) on 16 vCPUs (AMD EPYC).", "r²SCAN+rVV10 single point (10 atoms, 336 k-points): 19 s on 16 vCPUs (AMD EPYC).", "Together these used 17 vCPU-minutes."]}}